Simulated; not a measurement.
{"formula": "CuInZrSe2S", "space_group": "Cmcm", "property": "Seebeck coefficient against doping and temperature", "of": {"carriers": "holes"}, "method": {"name": "Boltzmann equation at a constant relaxation time, on r²SCAN's bands with spin–orbit coupling", "program": "The DFT code and BoltzTraP2 26.3.1", "known_error": "In our tests on 18 doped crystals with gaps under 1 eV in r²SCAN, it missed 76 measured coefficients by 24 μV/K in the median, and nine in ten by under 100. Our checks add no k-points between the lines that a note describes, so a value can occasionally be off by several times what they show, above all where many bands cross near an edge, as in a supercell."}, "notes": ["The undoped values hang on the gap, and the coefficient above all on the assumption that electrons and holes have the same relaxation time. At 300 K they hold only for a perfect crystal, since a real one's defects can outnumber so few carriers.", "Each mass is that of one parabolic band with as many holes and the same conductivity or Seebeck coefficient. Those are of the holes alone, and count the undoped crystal's own among them.", "The values without an axis are for grains of all orientations side by side.", "While one sign of carrier conducts, the coefficient depends on how the relaxation time changes with energy, and not on its length. The second set of values has scattering in proportion to the density of states, which in doped crystals missed measurements by more, nearly always falling short, and sometimes had the wrong sign.", "Doping only moves the Fermi level in the static crystal's bands, which is crude at 10²¹ per cm³. Phonon drag and polarons are left out, and whether the crystal can be so doped or so heated isn't calculated.", "The remaining notes are on the crystal's structure and ground state.", "r²SCAN puts Cu's and Ag's filled d levels too high, so such a compound's gap is typically 0.6 to 1.1 eV too narrow, and can close."], "caution": "Some of these results are doubtful; see the notes after them.", "structure": {"cell": {"a": 3.806, "b": 14.279, "c": 9.879}, "sites": [["Cu", "4c", 0, 0.4661, 0.25], ["In", "4c", 0, 0.7334, 0.25], ["Zr", "4a", 0, 0, 0], ["Se", "8f", 0, 0.3688, 0.0506], ["S", "4c", 0, 0.0593, 0.25]], "relaxed_in": "r²SCAN", "starting_structure": "a calculated one from the Open Quantum Materials Database"}, "values": {"net_doping_per_cm3": [1e+18, 1e+19, 1e+20, 1e+21], "seebeck_coefficient_microvolt_per_K": {"300 K": [353, 184, 98, 39], "600 K": [285, 322, 175, 76], "900 K": [31, 196, 234, 109]}, "seebeck_coefficient_with_scattering_by_density_of_states_microvolt_per_K": {"300 K": [273, 93, 1, -7], "600 K": [322, 195, 45, 5], "900 K": [182, 203, 100, 22]}, "seebeck_coefficient_by_axis_microvolt_per_K": {"a": {"300 K": [354, 186, 115, 71], "600 K": [-72, 344, 224, 120], "900 K": [-249, -40, 287, 152]}, "b": {"300 K": [347, 174, 84, -4], "600 K": [425, 299, 145, 22], "900 K": [298, 311, 194, 57]}, "c": {"300 K": [364, 201, 108, 37], "600 K": [436, 341, 182, 68], "900 K": [316, 347, 238, 96]}}, "conductivity_over_relaxation_time_1e18_per_ohm_m_s": {"300 K": [0.096, 0.87, 5.8, 31], "600 K": [0.11, 0.62, 5.0, 29], "900 K": [0.67, 0.81, 4.1, 28]}, "conductivity_over_relaxation_time_by_axis_1e18_per_ohm_m_s": {"a": {"300 K": [0.047, 0.42, 2.9, 33], "600 K": [0.094, 0.34, 3.0, 33], "900 K": [1.0, 0.88, 3.2, 33]}, "b": {"300 K": [0.15, 1.4, 7.8, 23], "600 K": [0.13, 0.86, 6.2, 21], "900 K": [0.52, 0.8, 4.6, 19]}, "c": {"300 K": [0.087, 0.82, 6.7, 36], "600 K": [0.1, 0.65, 5.7, 33], "900 K": [0.49, 0.76, 4.7, 30]}}, "undoped_seebeck_coefficient_microvolt_per_K": {"300 K": 216, "600 K": 55, "900 K": 7}, "undoped_seebeck_coefficient_with_scattering_by_density_of_states_microvolt_per_K": {"300 K": 598, "600 K": 302, "900 K": 175}, "undoped_seebeck_coefficient_by_axis_microvolt_per_K": {"a": {"300 K": -454, "600 K": -368, "900 K": -268}, "b": {"300 K": 690, "600 K": 400, "900 K": 292}, "c": {"300 K": 395, "600 K": 356, "900 K": 308}}, "undoped_conductivity_over_relaxation_time_1e18_per_ohm_m_s": {"300 K": 0.00039, "600 K": 0.083, "900 K": 0.66}, "undoped_conductivity_over_relaxation_time_by_axis_1e18_per_ohm_m_s": {"a": {"300 K": 0.00041, "600 K": 0.11, "900 K": 1.0}, "b": {"300 K": 0.00045, "600 K": 0.078, "900 K": 0.49}, "c": {"300 K": 0.00032, "600 K": 0.063, "900 K": 0.47}}, "undoped_carriers_of_each_sign_per_cm3": {"300 K": 2700000000000000.0, "600 K": 7.8e+17, "900 K": 7.9e+18}, "fermi_level_below_the_valence_band_top_eV": {"300 K": [-0.04, 0.04, 0.14, 0.35], "600 K": [-0.14, -0.04, 0.11, 0.33], "900 K": [-0.16, -0.12, 0.05, 0.31]}, "conductivity_mass_in_electron_masses": {"300 K": [0.29, 0.32, 0.48, 0.92], "600 K": [0.44, 0.46, 0.57, 0.96], "900 K": [0.62, 0.62, 0.69, 1.0]}, "seebeck_mass_in_electron_masses": {"300 K": [0.33, 0.39, 0.76, 1.3], "600 K": [0.6, 0.63, 0.83, 1.3], "900 K": [0.86, 0.87, 0.97, 1.3]}, "highest_power_factor_over_relaxation_time_1e10_W_per_m_K2_s": {"300 K": 5.7, "600 K": 17, "900 K": 33}, "doping_at_that_power_factor_per_cm3": {"300 K": 1e+20, "600 K": 4e+20, "900 K": 8e+20}, "seebeck_coefficient_at_that_power_factor_microvolt_per_K": {"300 K": 90, "600 K": 112, "900 K": 121}, "with_a_coefficient_of_at_least_100_microvolt_per_K": {"highest_power_factor_over_relaxation_time_1e10_W_per_m_K2_s": {"300 K": 5.6}, "doping_at_that_power_factor_per_cm3": {"300 K": 9e+19}, "seebeck_coefficient_at_that_power_factor_microvolt_per_K": {"300 K": 101}}, "gap_of_these_bands_eV": 0.41}, "ground_state": {"method": "r²SCAN", "program": "dft", "energy_above_hull_meV_per_atom": 48, "magnetic_order": "none"}, "notes_on_the_results": {"notes": ["The undoped crystal's own electrons and holes change the coefficient by 10 μV/K or more up to 10¹⁸ per cm³ at 600 K and up to 10¹⁹ at 900 K, and the second set's often at heavier doping and lower temperature too. Those values hang on the gap, and on giving electrons and holes the same relaxation time. r²SCAN usually makes a gap too narrow. HSE06 gives these bands a gap of 0.79 eV.", "The bands have a gap of 0.41 eV, against a gap of 0.42 eV without spin–orbit coupling.", "Within 0.3 eV of their top, the valence bands have maxima at Γ (one valley), at the zone-boundary point k = (0, 1, 0) (one valley, 0.11 eV lower) and at Γ (one valley, 0.30 eV lower). Here k is in the reciprocal axes of the conventional cell. Valleys with a barrier of under 15 meV between them count as one. Where two bands cross, the interpolation can make the crossing look like a valley.", "The sums count the calculated bands' states within 1.2 eV of the band edges, with BoltzTraP2's limit on the Fermi function's argument (fd._FD_XMAX) set to 60. For the second set, our script finds the mean squared velocity at each energy in bins of 0.005 meV, on up to eight randomly shifted k-meshes.", "BoltzTraP2 interpolated the bands from 583 k-points that symmetry leaves distinct, and misses further points near the edges by about 1 meV. The crystal's lattice planes lie up to 9.9 Å apart, so each k-point near a band edge was put on a line of 12 across the zone, at right angles to those planes. As a check, the sums were repeated with lines of half as many, and with a Fourier series that is smoother from one line to the next, each time with other random shifts. That changes the given tables of Seebeck coefficients and conductivities by 3% or less, with a coefficient's size taken as at least 86 μV/K and at most 500.", "The highest power factor is sought among the dopings of 10¹⁷ to 10²¹ per cm³ that give the coefficient the carriers' own sign, and leave the Fermi level within 0.5 eV of the gap. At 300 K its coefficient is under 100 μV/K in size, so the carriers' own conduction of heat would leave a poor thermoelectric."]}, "run_times": {"this_property": ["r²SCAN+SOC single point with band energies, 4 runs (12 atoms, 80 k-points): from 23 s (bands at 25 k-points) to 66 s (bands at 71 k-points) on 16 vCPUs, summing to 2.6 min.", "r²SCAN+SOC single point with band energies, 2 runs (12 atoms, 80 k-points): 75 s (bands at 175 k-points) and 2.1 min (bands at 174 k-points) on 16 vCPUs (Intel Xeon).", "BoltzTraP2, band interpolation and Boltzmann transport, 3 runs (12 atoms, 10 bands): from 19 s to 32 s (both of those: 583 irreducible k-points) on 4 vCPUs (Intel Xeon), summing to 74 s.", "BoltzTraP2, band interpolation and search for valleys (12 atoms, 10 bands, 240 irreducible k-points): 6 s on 4 vCPUs (Intel Xeon).", "Together these used 1.7 vCPU-hours."]}}